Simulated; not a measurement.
{"title": "Selective deposition: binding and first reactions of AsH₃ [arsine] on Si₀.₅Ge₀.₅(100)-(2×1), with one H on each dimer atom", "notation": "A star marks what is bound to the surface.", "series": [{"series": "Selective deposition: AsH₃ [arsine] on each surface", "what_changes": "the surface"}, {"series": "Selective deposition: each precursor on Si₀.₅Ge₀.₅(100)-(2×1), with one H on each dimer atom", "what_changes": "the precursor"}], "method": {"slab": "The slab was cut from the bulk crystal, with 7 atomic layers and an H-capped back. The lowest 2 layers and their H are held. For this record DFT relaxed all but the 32 held atoms of the slab's 80 (Ge₂₈Si₂₈H₂₄), in a periodic cell of 11.07 by 11.07 Å at 90° (1.22 nm²) that is 27.5 Å high.", "dft": "Plane-wave PAW DFT, with a cutoff of 510 eV (around which the plane waves fade out), a 2×2 mesh of k-points shifted from Γ by 0.5 and 0.5 of a step, Gaussian smearing of 0.01 eV and a dipole correction. Each gas is one molecule in a box, at the same cutoff. Structures were converged on r²SCAN+rVV10's own forces, to 0.03 eV/Å unless a doubt says otherwise, by our optimiser, in which a learned potential only chooses the next point. Each energy is then a single point with a search for lower electronic states, magnetic ones included. The values in HSE06-D3(BJ), optB88-vdW, rev-vdW-DF2 and ωB97M-V are such single points on r²SCAN+rVV10's structures, and not those methods' own minima or saddles.", "search_for_poses": "Poses of the whole molecule were proposed by the learned potential PET-MAD-S 1.6.0 and another learned potential, from 208 starts and by brief heating. DFT relaxed 7 of the lowest. The bound state is the lowest that stayed whole, of those and of the reactions' own starts, and a lower one may exist.", "search_for_reactions": "The sorts of reaction were chosen by rule, from the molecule's groups and the face's sites. Each was searched with the potential PET-MAD (PET-MAD-S 1.6, learned from r²SCAN without spin), with D3(BJ) added, from many docked starts at a few sites of each kind and from the lowest poses, by climbing from half-made bonds and by driving them. A second search with a learned potential proposed further paths. DFT followed the likeliest paths of the likeliest sorts, going by their tops and by how firmly their products are held. A product is its own path's, and a lower one may lie at another site. A saddle has a negative curvature in DFT, and was followed down on both sides. No barrier was searched for between the gas, the bound state and a path's own start. A lower path, or another reaction altogether, may exist.", "warnings": "The optimiser's points go through the program's interface for dynamics, which can warn of a trajectory's energy whenever the search jumps to an unrelated structure. A real change of electronic state at a given structure shows against its single point, and is then listed as a doubt.", "states": "All of these are r²SCAN+rVV10's, unless a key names another method. An atom's number is its place in the cell, and a bonded neighbour is any atom within about 1.3 times the sum of the covalent radii, which at a saddle can be a mere contact. Energies count from the surface before the step, with any arriving gas far away. An imaginary wavenumber is from DFT's curvature along a direction that the optimiser's model gave, so its size is a lower limit. Bader's charges are left out where their basins were doubtful, and on a slab with covalent bonds between like atoms, where their signs can mislead. Löwdin's are on another scale, and are too positive by the electrons that their orbitals miss, as their mean shows. A slab's gap and edges are those of the whole thin slab at its k-points, surface states and underside included, so they aren't the material's own. Those points omit Γ, so they can overstate even the slab's gap, and serve only to compare states. Where a molecule has no bound empty level, its LUMO is a state of its box. The dipole is the whole cell's, and is positive where its positive end is on top. Lists of vibrations hold the other atoms still, and so can give a smaller imaginary one. Positions are those of the molecule and the atoms that hold it, with the vacuum along +z."}, "known_errors": ["This method's transition states missed our check against measurements: r²SCAN+rVV10 put 18 of 19, mostly of small molecules on silicon and metals, lower against the gas than experiments do, and was off by 0.38 eV on average (76% of their mean size, or 3.7 decades in a rate at 250 °C), and rev-vdW-DF2 by 0.30 eV (59%). A second check judged r²SCAN+rVV10's mean errors by pass marks that we fixed beforehand. Its measurements are mostly of small molecules, and its desorptions mostly of weakly bound ones, near 200 K. The 55 free-energy barriers to desorption from metals were 22% off, mostly too high, which passes, but is no better than guessing one value for all (rev-vdW-DF2 was 30% off, mostly too low, and misses). Without Au and Ag r²SCAN+rVV10's error is 32%, which would miss. The 31 on bare oxides and graphite were 18% off, which passes (rev-vdW-DF2 was 29% off, and misses). The 20 prefactors of desorption were 1.5 decades off, mostly too high, which only just passes, but is no better than guessing one value for all. The 16 free-energy barriers to a first reaction on metals were 26% off, mostly too low, which misses (rev-vdW-DF2 was 26% off, mostly too low, and misses). The 14 free-energy barriers to a layer's decomposition on metals were 51% off, mostly too high, which misses, and is no better than guessing one value for all (rev-vdW-DF2 was 50% off, and misses). The worst was four times too high, in a perfect layer that left its fragments no free site, and 3 more layers gave no value. The 10 chances that a precursor reacts at a collision were 4.2 decades off, too high in 8, which misses, and is no better than guessing one value for all (rev-vdW-DF2 was 4.0 decades off, too high in 8, and misses). About half of those references are our estimates from the dose that saturates a face, whereas the calculation is for its best site. The 12 chances that H₂ or CH₄ reacts at a collision with a metal were 1.6 decades off, too high in 12, which passes (rev-vdW-DF2 was 1.0 decades off, too high in 10, and passes). The 43 full layers' densities were 27% off, which misses. On metals the outcome was right for 42 of 43 molecules that react on heating, and 18 of 27 that leave whole, which misses. Another 5 of its slowest cases hadn't ended. No rate was checked for a precursor of Mo, Ru or Hf, on a native oxide, or for any precursor on a layer.", "In r²SCAN+rVV10, 39 bound states moved by 0.02 eV on average (1% of the binding), and by 0.2 eV at most. The tops of 34 fastest reactions moved by 0.11 eV (11% of the barrier): four were lower by 0.1 to 0.5 eV, and three were higher, the worst by 0.8 and 1.2 eV. Once a slower reaction's top fell by 0.5 eV, which made it the fastest. Both searches share their potentials and their rules for sites, so they can miss the same path.", "Outside the rates, energies are electronic ones, extrapolated to no smearing, with no zero-point, thermal or entropy terms and no spin–orbit coupling. They hold for this slab and coverage, and the slab's size wasn't varied for this case.", "The face is one ideal slab, without steps, defects or impurities other than any that its description names, and it carries one such molecule in each cell.", "These are calculated steps on ideal slabs, and no forecast of whether or where a film grows, even where the methods agree. A rule that we built on such steps called 22 of 50 published cases of selective deposition rightly (44%), where always saying “no selectivity” gets 25.", "Our H-terminated SiGe(100) is taken to keep all its H, but a dimer's loss of H₂ costs only 1.7 eV on average in r²SCAN+rVV10. So a hot face has some bare dimers, whose reactions are left out, and can outweigh those that are given."], "doubts": ["The alloy is one random arrangement, with each layer half Ge and every dimer Si–Ge, whereas Ge gathers at a real face."], "binding": {"value": {"quantity": "adsorption energy, which is negative where it binds. With its sign turned it's the barrier to desorption, if none lies in the way of adsorption", "eV": {"r²SCAN+rVV10": -0.22, "HSE06-D3(BJ)": -0.36, "optB88-vdW": -0.28, "rev-vdW-DF2": -0.21, "ωB97M-V": -0.3}, "agreement": "The slab's 5 methods with dispersion agree on the sign, and span 0.15 eV, or 68% of r²SCAN+rVV10's value."}, "relaxed_poses_above_the_lowest_in_r²SCAN+rVV10_eV": "0.00, 0.00, 0.00, 0.02, 0.02, 0.03, 0.03. These are the relaxations' own energies, before any search for a lower magnetic state.", "held_by": "no bond or hydrogen bond, going by distances", "shortest_distances_Å": {"its As to the face's H": 2.99}, "states": {"the surface alone": {"bonded_neighbours_Å": {"H77": "Si53 1.49", "H80": "Ge56 1.54"}, "loewdin_charges_e": {"H77": -0.05, "H80": -0.01, "mean of all atoms": 0.03}, "gap_eV": {"r²SCAN+rVV10": 1.68, "HSE06-D3(BJ)": 2.07}, "band_edges_from_the_vacuum_eV": {"r²SCAN+rVV10": {"highest_filled": -5.06, "lowest_empty": -3.38}, "HSE06-D3(BJ)": {"highest_filled": -5.27, "lowest_empty": -3.2}}, "dipole_e_Å": 0.01}, "the free molecule": {"bonded_neighbours_Å": {"As81": "H83 1.52, H84 1.52, H82 1.52"}, "loewdin_charges_e": {"As81": 0.09, "mean of all atoms": 0.04}, "homo_lumo_gap_eV": {"r²SCAN+rVV10": 6.8, "HSE06-D3(BJ)": 6.86}}, "the bound molecule": {"bonded_neighbours_Å": {"H77": "Si53 1.49", "H80": "Ge56 1.54", "As81": "H84 1.52, H82 1.52, H83 1.52"}, "loewdin_charges_e": {"H77": -0.06, "H80": -0.03, "As81": 0.08, "mean of all atoms": 0.03}, "gap_eV": {"r²SCAN+rVV10": 1.67, "HSE06-D3(BJ)": 2.07}, "dipole_e_Å": 0.04}}, "vibrations": {"method": "r²SCAN+rVV10, harmonic, with imaginary wavenumbers written as negative", "moving_atoms": "H3As", "zero_point_energy_less_the_reactants_eV": 0.03, "wavenumbers_per_cm": [2200, 2191, 2175, 1010, 1010, 917, 179, 138, 132, 35, 34, 32]}, "positions_Å": "Si53 -0.56 6.06 15.13; Ge56 3.27 2.16 15.14; H77 -0.27 5.67 16.54; H80 2.85 2.45 16.59; As81 2.56 5.32 17.42; H82 3.68 4.87 18.35; H83 2.16 6.45 18.35; H84 1.57 4.37 18.06"}, "reactions": [{"sort": "exchange of its H with the face's Ge–H", "equation": "Ge–H* + AsH₃ → Ge–AsH₂* + H₂", "reacting_bonds": {"where_the_path's_search_began": "at a GeH bonded to two Ge and one Si, with that group's own hydrogen", "bonds_to_form": ["H76–H82", "As81–Ge52"], "bonds_to_break": ["Ge52–H76", "As81–H82"]}, "outcome": "One saddle was found on the path.", "values": [{"quantity": "barrier, from the bound molecule to the highest saddle", "eV": {"r²SCAN+rVV10": 1.88, "HSE06-D3(BJ)": 2.0, "optB88-vdW": 1.69, "rev-vdW-DF2": 1.66, "ωB97M-V": 2.41}, "agreement": "The slab's 5 methods with dispersion span 0.75 eV, or 40% of r²SCAN+rVV10's value."}, {"quantity": "energy of the highest saddle, from the reactants apart", "eV": {"r²SCAN+rVV10": 1.66, "HSE06-D3(BJ)": 1.64, "optB88-vdW": 1.42, "rev-vdW-DF2": 1.45, "ωB97M-V": 2.11}, "agreement": "The slab's 5 methods with dispersion agree on the sign, and span 0.69 eV, or 42% of r²SCAN+rVV10's value."}, {"quantity": "reaction energy with all the products on the surface, from the reactants apart", "eV": {"r²SCAN+rVV10": -0.53, "HSE06-D3(BJ)": -0.67, "optB88-vdW": -0.67, "rev-vdW-DF2": -0.59, "ωB97M-V": -0.49}, "agreement": "The slab's 5 methods with dispersion agree on the sign, and span 0.18 eV, or 34% of r²SCAN+rVV10's value."}, {"quantity": "reaction energy with the by-product in the gas, from the reactants apart", "eV": {"r²SCAN+rVV10": -0.5, "HSE06-D3(BJ)": -0.61, "optB88-vdW": -0.61, "rev-vdW-DF2": -0.55, "ωB97M-V": -0.44}, "agreement": "The slab's 5 methods with dispersion agree on the sign, and span 0.17 eV, or 34% of r²SCAN+rVV10's value."}, {"quantity": "desorption energy of the by-product, which includes the surface's relaxation afterwards, with no barrier searched for", "eV": {"r²SCAN+rVV10": 0.02, "HSE06-D3(BJ)": 0.06, "optB88-vdW": 0.05, "rev-vdW-DF2": 0.04, "ωB97M-V": 0.05}, "agreement": "The slab's 5 methods with dispersion agree on the sign, and span 0.04 eV."}], "states": [{"state": "the path's start", "is": "a minimum", "energy_eV": -0.14, "lengths_Å": {"H76–H82": 2.8, "As81–Ge52": 4.63, "Ge52–H76": 1.54, "As81–H82": 1.52}, "bonded_neighbours_Å": {"Ge52": "H76 1.54, Ge44 2.44, Ge45 2.45, Si49 2.45", "H76": "Ge52 1.54", "As81": "H82 1.52, H83 1.52, H84 1.52", "H82": "As81 1.52"}, "loewdin_charges_e": {"Ge52": 0.07, "H76": -0.02, "As81": 0.09, "H82": 0.0, "mean of all atoms": 0.03}, "gap_eV": {"r²SCAN+rVV10": 1.67, "HSE06-D3(BJ)": 2.07}, "dipole_e_Å": 0.02}, {"state": "the saddle", "is": "a saddle", "energy_eV": 1.66, "lengths_Å": {"H76–H82": 0.9, "As81–Ge52": 3.04, "Ge52–H76": 1.93, "As81–H82": 1.89}, "angles_deg": {"Ge52–H76–H82": 137, "As81–H82–H76": 111, "H76–Ge52–As81": 51, "H82–As81–Ge52": 60}, "imaginary_wavenumber_per_cm": 708, "bonded_neighbours_Å": {"Ge52": "H76 1.93, Si49 2.45, Ge45 2.46, Ge44 2.47, As81 3.04", "H76": "H82 0.90, Ge52 1.93", "As81": "H83 1.52, H84 1.55, H82 1.89, Ge52 3.04", "H82": "H76 0.90, As81 1.89"}, "loewdin_charges_e": {"Ge52": 0.05, "H76": -0.01, "As81": 0.03, "H82": 0.07, "mean of all atoms": 0.03}, "gap_eV": {"r²SCAN+rVV10": 1.51, "HSE06-D3(BJ)": 1.92}, "dipole_e_Å": -0.06}, {"state": "the path's end", "is": "a minimum", "energy_eV": -0.53, "lengths_Å": {"H76–H82": 0.74, "As81–Ge52": 2.44, "Ge52–H76": 4.77, "As81–H82": 3.37}, "bonded_neighbours_Å": {"Ge52": "As81 2.44, Ge44 2.45, Ge45 2.45, Si49 2.46", "H76": "H82 0.74", "As81": "H84 1.52, H83 1.52, Ge52 2.44", "H82": "H76 0.74"}, "loewdin_charges_e": {"Ge52": 0.06, "H76": 0.03, "As81": 0.04, "H82": 0.04, "mean of all atoms": 0.03}, "gap_eV": {"r²SCAN+rVV10": 1.67, "HSE06-D3(BJ)": 2.07}, "dipole_e_Å": -0.02}, {"state": "the surface after the step", "is": "a minimum", "lengths_Å": {"As81–Ge52": 2.44}, "bonded_neighbours_Å": {"Ge52": "As81 2.44, Ge44 2.45, Ge45 2.45, Si49 2.46", "As81": "H84 1.52, H83 1.52, Ge52 2.44"}, "loewdin_charges_e": {"Ge52": 0.06, "As81": 0.04, "mean of all atoms": 0.03}, "gap_eV": {"r²SCAN+rVV10": 1.68, "HSE06-D3(BJ)": 2.07}, "band_edges_from_the_vacuum_eV": {"r²SCAN+rVV10": {"highest_filled": -5.09, "lowest_empty": -3.42}, "HSE06-D3(BJ)": {"highest_filled": -5.3, "lowest_empty": -3.23}}, "dipole_e_Å": -0.01}, {"state": "the leaving gas", "is": "a molecule of H₂", "lengths_Å": {"H76–H82": 0.74}, "bonded_neighbours_Å": {"H76": "H82 0.74", "H82": "H76 0.74"}, "loewdin_charges_e": {"H76": 0.04, "H82": 0.04, "mean of all atoms": 0.04}, "homo_lumo_gap_eV": {"r²SCAN+rVV10": 10.91, "HSE06-D3(BJ)": 11.49}}], "vibrations_at_its_top": {"method": "r²SCAN+rVV10, harmonic, with imaginary wavenumbers written as negative", "moving_atoms": "H4AsGe", "zero_point_energy_less_the_reactants_eV": -0.03, "wavenumbers_per_cm": [2192, 2152, 2021, 1159, 1020, 936, 796, 720, 626, 348, 206, 193, 153, 143, 77, 49, 21, -712]}, "positions_Å": {"the saddle": "Ge44 6.84 1.44 13.94; Ge45 9.65 4.24 13.84; Si49 6.04 5.09 15.11; Ge52 7.78 3.35 15.18; H76 7.51 2.49 16.88; As81 8.98 4.03 17.88; H82 7.69 2.67 17.74; H83 9.85 2.86 17.47; H84 10.09 4.58 18.82", "the surface after the step": "Ge44 6.83 1.44 13.92; Ge45 9.64 4.24 13.85; Si49 6.07 5.07 15.11; Ge52 7.78 3.32 15.17; As81 8.28 2.68 17.47; H83 9.47 1.84 17.03; H84 9.18 3.90 17.68"}}, {"sort": "scission of its As–H bond", "equation": "AsH₃ → AsH₂* + H*, opening one of the face's Si–Ge bonds", "reacting_bonds": {"where_the_path's_search_began": "with the molecule's As brought to a GeH bonded to three Si, and its H to a SiH bonded to three Ge, across the bond between those", "bonds_to_form": ["As81–Ge50", "H83–Si53"], "bonds_to_break": ["As81–H83", "Ge50–Si53"]}, "outcome": "Two saddles were found on the path.", "values": [{"quantity": "barrier, from the bound molecule to the highest saddle", "eV": {"r²SCAN+rVV10": 1.83, "HSE06-D3(BJ)": 1.76, "optB88-vdW": 1.72, "rev-vdW-DF2": 1.71, "ωB97M-V": 2.04}, "agreement": "The slab's 5 methods with dispersion span 0.33 eV, or 18% of r²SCAN+rVV10's value."}, {"quantity": "energy of the highest saddle, from the reactants apart", "eV": {"r²SCAN+rVV10": 1.61, "HSE06-D3(BJ)": 1.4, "optB88-vdW": 1.45, "rev-vdW-DF2": 1.5, "ωB97M-V": 1.73}, "agreement": "The slab's 5 methods with dispersion agree on the sign, and span 0.33 eV, or 20% of r²SCAN+rVV10's value."}, {"quantity": "reaction energy with all the products on the surface, from the reactants apart", "eV": {"r²SCAN+rVV10": -0.44, "HSE06-D3(BJ)": -0.56, "optB88-vdW": -0.53, "rev-vdW-DF2": -0.41, "ωB97M-V": -0.5}, "agreement": "The slab's 5 methods with dispersion agree on the sign, and span 0.15 eV, or 34% of r²SCAN+rVV10's value."}], "states": [{"state": "saddle 2", "is": "a saddle", "energy_eV": 1.61, "lengths_Å": {"As81–Ge50": 2.46, "H83–Si53": 2.53, "As81–H83": 1.52, "Ge50–Si53": 3.89}, "angles_deg": {"H83–As81–Ge50": 111, "Si53–Ge50–As81": 60, "As81–H83–Si53": 113, "Ge50–Si53–H83": 58}, "imaginary_wavenumber_per_cm": 582, "bonded_neighbours_Å": {"Ge50": "H74 1.55, Si47 2.39, Si42 2.40, As81 2.46", "Si53": "H77 1.51, Ge46 2.39, Ge45 2.40", "As81": "H82 1.50, H83 1.52, H84 1.53, Ge50 2.46", "H83": "As81 1.52"}, "loewdin_charges_e": {"Ge50": 0.1, "Si53": -0.16, "As81": 0.42, "H83": 0.08, "mean of all atoms": 0.03}, "gap_eV": {"r²SCAN+rVV10": 1.51, "HSE06-D3(BJ)": 1.89}, "dipole_e_Å": 0.42}, {"state": "the path's end", "is": "a minimum", "energy_eV": -0.44, "lengths_Å": {"As81–Ge50": 2.45, "H83–Si53": 1.49, "As81–H83": 2.67, "Ge50–Si53": 4.23}, "bonded_neighbours_Å": {"Ge50": "H74 1.55, Si47 2.40, Si42 2.41, As81 2.45", "Si53": "H83 1.49, H77 1.49, Ge46 2.37, Ge45 2.38", "As81": "H82 1.52, H84 1.52, Ge50 2.45", "H83": "Si53 1.49"}, "loewdin_charges_e": {"Ge50": 0.09, "Si53": 0.32, "As81": 0.04, "H83": -0.08, "mean of all atoms": 0.03}, "gap_eV": {"r²SCAN+rVV10": 1.72, "HSE06-D3(BJ)": 2.12}, "dipole_e_Å": 0.01}]}, {"sort": "exchange of its H with the face's Si–H", "equation": "Si–H* + AsH₃ → Si–AsH₂* + H₂", "reacting_bonds": {"where_the_path's_search_began": "at a SiH bonded to one Ge and two Si, with that group's own hydrogen", "bonds_to_form": ["H79–H83", "As81–Si55"], "bonds_to_break": ["Si55–H79", "As81–H83"]}, "outcome": "One saddle was found on the path.", "values": [{"quantity": "barrier, from the bound molecule to the highest saddle", "eV": {"r²SCAN+rVV10": 2.03, "HSE06-D3(BJ)": 2.09, "optB88-vdW": 1.95, "rev-vdW-DF2": 1.89, "ωB97M-V": 2.47}, "agreement": "The slab's 5 methods with dispersion span 0.58 eV, or 29% of r²SCAN+rVV10's value."}, {"quantity": "energy of the highest saddle, from the reactants apart", "eV": {"r²SCAN+rVV10": 1.81, "HSE06-D3(BJ)": 1.73, "optB88-vdW": 1.68, "rev-vdW-DF2": 1.68, "ωB97M-V": 2.17}, "agreement": "The slab's 5 methods with dispersion agree on the sign, and span 0.49 eV, or 27% of r²SCAN+rVV10's value."}, {"quantity": "reaction energy with all the products on the surface, from the reactants apart", "eV": {"r²SCAN+rVV10": -0.43, "HSE06-D3(BJ)": -0.57, "optB88-vdW": -0.52, "rev-vdW-DF2": -0.47, "ωB97M-V": -0.4}, "agreement": "The slab's 5 methods with dispersion agree on the sign, and span 0.17 eV, or 40% of r²SCAN+rVV10's value."}, {"quantity": "reaction energy with the by-product in the gas, from the reactants apart", "eV": {"r²SCAN+rVV10": -0.41, "HSE06-D3(BJ)": -0.53, "optB88-vdW": -0.48, "rev-vdW-DF2": -0.44, "ωB97M-V": -0.36}, "agreement": "The slab's 5 methods with dispersion agree on the sign, and span 0.17 eV, or 41% of r²SCAN+rVV10's value."}, {"quantity": "desorption energy of the by-product, which includes the surface's relaxation afterwards, with no barrier searched for", "eV": {"r²SCAN+rVV10": 0.01, "HSE06-D3(BJ)": 0.04, "optB88-vdW": 0.04, "rev-vdW-DF2": 0.03, "ωB97M-V": 0.04}, "agreement": "The slab's 5 methods with dispersion agree on the sign, and span 0.03 eV."}], "states": [{"state": "the saddle", "is": "a saddle", "energy_eV": 1.81, "lengths_Å": {"H79–H83": 0.97, "As81–Si55": 2.83, "Si55–H79": 1.79, "As81–H83": 1.79}, "angles_deg": {"Si55–H79–H83": 134, "As81–H83–H79": 108, "H79–Si55–As81": 54, "H83–As81–Si55": 63}, "imaginary_wavenumber_per_cm": 1032, "bonded_neighbours_Å": {"Si55": "H79 1.79, Si47 2.35, Si48 2.36, Ge54 2.47, As81 2.83", "H79": "H83 0.97, Si55 1.79", "As81": "H82 1.52, H84 1.56, H83 1.79, Si55 2.83", "H83": "H79 0.97, As81 1.79"}, "loewdin_charges_e": {"Si55": 0.15, "H79": -0.04, "As81": 0.03, "H83": 0.09, "mean of all atoms": 0.03}, "gap_eV": {"r²SCAN+rVV10": 1.58, "HSE06-D3(BJ)": 2.0}, "dipole_e_Å": 0.01}, {"state": "the path's end", "is": "a minimum", "energy_eV": -0.43, "lengths_Å": {"H79–H83": 0.74, "As81–Si55": 2.39, "Si55–H79": 4.29, "As81–H83": 3.4}, "bonded_neighbours_Å": {"Si55": "Si47 2.35, Si48 2.36, As81 2.39, Ge54 2.46", "H79": "H83 0.74", "As81": "H82 1.52, H84 1.52, Si55 2.39", "H83": "H79 0.74"}, "loewdin_charges_e": {"Si55": 0.13, "H79": 0.03, "As81": 0.02, "H83": 0.04, "mean of all atoms": 0.03}, "gap_eV": {"r²SCAN+rVV10": 1.67, "HSE06-D3(BJ)": 2.06}, "dipole_e_Å": 0.01}, {"state": "the surface after the step", "is": "a minimum", "lengths_Å": {"As81–Si55": 2.38}, "bonded_neighbours_Å": {"Si55": "Si47 2.35, Si48 2.36, As81 2.38, Ge54 2.46", "As81": "H82 1.52, H84 1.52, Si55 2.38"}, "loewdin_charges_e": {"Si55": 0.14, "As81": 0.02, "mean of all atoms": 0.03}, "gap_eV": {"r²SCAN+rVV10": 1.67, "HSE06-D3(BJ)": 2.07}, "band_edges_from_the_vacuum_eV": {"r²SCAN+rVV10": {"highest_filled": -5.09, "lowest_empty": -3.41}, "HSE06-D3(BJ)": {"highest_filled": -5.3, "lowest_empty": -3.23}}, "dipole_e_Å": 0.0}]}], "rates": {"about": "Rates are by transition-state theory, from each named method's energies on r²SCAN+rVV10's structures, with a value for each temperature. The spread is the range of the methods' logarithms. rev-vdW-DF2 and optB88-vdW are close kin, so their agreement shows little. Gases are ideal, with their translation, rigid rotation, symmetry number and spin. Calculated vibrations are r²SCAN+rVV10's harmonic ones, of the whole molecule and of the surface's light atoms that it engages. A small imaginary one counts as real, and any under 50 cm⁻¹ is raised to that. Estimated vibrations come from a rule of ours, which turns a gas's rigid motions into soft vibrations and is fitted to calculated ones, so their prefactors are only typical ones. On 919 calculated states, most of them outside that fit, it misses the free energy's thermal part by 12% on average (about 13-fold in a rate at 280 °C), and by far more with bulky ligands, so it's shifted to match a like calculated state where there is one. Every site is taken to cover 0.2 nm², to match the calculated one, to ignore its neighbours and to trap each molecule that strikes it while it's empty. Desorption follows from that by detailed balance. “At once” marks a constant over kT/h, about 10¹³ s⁻¹, where this theory fails and no spread is given. A reaction's rate is how fast an unreacted site is converted for good, if that were its only reaction. A product can fall back until its by-product leaves, or until a further step uses it up, which is assumed to take a second. Only the time that a site spends unreacted is counted, so a rate can exceed that step's. The rate includes the wait for a molecule, so it can't exceed the collisions, and methods that all reach that limit may still differ on the barrier. Tunnelling, other conformers and a weakly bound molecule's free gliding are left out, so the spread isn't the whole error. These are single steps on an ideal face, and not rates of growth.", "celsius": [150, 250, 350, 450], "gas_pressure_Pa": 10, "log10_collisions_with_a_site_per_second": [4.5, 4.4, 4.4, 4.3], "the_whole_molecule": {"vibrations": "calculated", "entropy_of_adsorption_J_per_mol_K_at_250_C_and_1_bar": -118, "desorption": {"log10_rate_constant_per_second": {"r²SCAN+rVV10": ["at once", "at once", "at once", "at once"], "rev-vdW-DF2": ["at once", "at once", "at once", "at once"], "optB88-vdW": [12.4, 12.8, 13.0, 13.2], "HSE06-D3(BJ)": [11.4, 12.0, 12.3, 12.6], "ωB97M-V": [12.1, 12.5, 12.8, 13.0]}}, "log10_share_of_sites_taken_if_it_did_not_react": {"r²SCAN+rVV10": [-8.6, -8.9, -9.1, -9.2], "rev-vdW-DF2": [-8.7, -9.0, -9.2, -9.3], "optB88-vdW": [-7.9, -8.4, -8.6, -8.8], "HSE06-D3(BJ)": [-6.9, -7.6, -8.0, -8.2], "ωB97M-V": [-7.6, -8.1, -8.4, -8.6], "spread": [1.8, 1.4, 1.2, 1.1]}}, "reactions": [{"equation": "Ge–H* + AsH₃ → Ge–AsH₂* + H₂", "vibrations": "calculated and estimated", "over_its_transition_state_from_the_bound_molecule": {"log10_prefactor_per_second_at_250_C": 12.1, "arrhenius_activation_energy_eV_at_250_C": {"r²SCAN+rVV10": 1.82, "rev-vdW-DF2": 1.6, "optB88-vdW": 1.63, "HSE06-D3(BJ)": 1.94, "ωB97M-V": 2.35}, "log10_rate_constant_per_second": {"r²SCAN+rVV10": [-9.6, -5.4, -2.6, -0.6], "rev-vdW-DF2": [-6.9, -3.3, -0.8, 1.0], "optB88-vdW": [-7.3, -3.6, -1.1, 0.8], "HSE06-D3(BJ)": [-10.9, -6.5, -3.5, -1.3], "ωB97M-V": [-15.9, -10.5, -6.9, -4.3], "spread": [9.0, 7.2, 6.1, 5.3]}}, "log10_reverse_rate_constant_per_second": {"r²SCAN+rVV10": [-11.0, -6.2, -2.9, -0.5], "rev-vdW-DF2": [-9.3, -4.8, -1.8, 0.5], "optB88-vdW": [-9.8, -5.2, -2.1, 0.2], "HSE06-D3(BJ)": [-12.4, -7.3, -3.9, -1.3], "ωB97M-V": [-15.9, -10.2, -6.3, -3.4], "spread": [6.6, 5.4, 4.5, 3.9]}, "desorption_of_its_by_product": "at once", "log10_chance_that_a_colliding_molecule_reacts_before_it_leaves": {"r²SCAN+rVV10": [-22.6, -18.7, -16.1, -14.1], "rev-vdW-DF2": [-20.1, -16.7, -14.4, -12.6], "optB88-vdW": [-19.7, -16.4, -14.1, -12.4], "HSE06-D3(BJ)": [-22.3, -18.5, -15.9, -13.9], "ωB97M-V": [-28.0, -23.1, -19.7, -17.2], "spread": [8.3, 6.7, 5.6, 4.8]}, "log10_rate_per_site_per_second_if_it_were_the_only_reaction": {"r²SCAN+rVV10": [-18.1, -14.3, -11.7, -9.8], "rev-vdW-DF2": [-15.6, -12.3, -10.0, -8.3], "optB88-vdW": [-15.2, -12.0, -9.7, -8.1], "HSE06-D3(BJ)": [-17.8, -14.1, -11.5, -9.6], "ωB97M-V": [-23.5, -18.6, -15.3, -12.9], "spread": [8.3, 6.6, 5.6, 4.8]}}, {"equation": "AsH₃ → AsH₂* + H*, opening one of the face's Si–Ge bonds", "vibrations": "calculated", "over_its_transition_state_from_the_bound_molecule": {"log10_prefactor_per_second_at_250_C": 11.4, "log10_rate_constant_per_second": {"r²SCAN+rVV10": [-10.1, -6.0, -3.2, -1.2], "rev-vdW-DF2": [-8.7, -4.9, -2.2, -0.4], "optB88-vdW": [-8.9, -5.0, -2.4, -0.5], "HSE06-D3(BJ)": [-9.3, -5.4, -2.7, -0.7], "ωB97M-V": [-12.6, -8.0, -4.9, -2.6], "spread": [3.9, 3.1, 2.7, 2.2]}}, "log10_rate_per_site_per_second_if_it_were_the_only_reaction": {"r²SCAN+rVV10": [-18.7, -14.9, -12.3, -10.4], "rev-vdW-DF2": [-17.4, -13.9, -11.4, -9.7], "optB88-vdW": [-16.8, -13.4, -11.0, -9.3], "HSE06-D3(BJ)": [-16.2, -12.9, -10.6, -9.0], "ωB97M-V": [-20.2, -16.1, -13.3, -11.3], "spread": [4.0, 3.2, 2.7, 2.3]}}, {"equation": "Si–H* + AsH₃ → Si–AsH₂* + H₂", "vibrations": "calculated and estimated", "over_its_transition_state_from_the_bound_molecule": {"log10_prefactor_per_second_at_250_C": 11.9, "log10_rate_constant_per_second": {"r²SCAN+rVV10": [-11.3, -6.9, -3.9, -1.7], "rev-vdW-DF2": [-9.6, -5.5, -2.7, -0.6], "optB88-vdW": [-10.3, -6.1, -3.2, -1.1], "HSE06-D3(BJ)": [-12.0, -7.4, -4.3, -2.1], "ωB97M-V": [-16.6, -11.1, -7.4, -4.7], "spread": [7.0, 5.6, 4.7, 4.1]}}, "log10_rate_per_site_per_second_if_it_were_the_only_reaction": {"r²SCAN+rVV10": [-19.9, -15.7, -12.9, -10.9], "rev-vdW-DF2": [-18.3, -14.5, -11.9, -9.9], "optB88-vdW": [-18.3, -14.5, -11.8, -9.9], "HSE06-D3(BJ)": [-18.9, -15.0, -12.3, -10.3], "ωB97M-V": [-24.2, -19.2, -15.8, -13.4], "spread": [5.9, 4.7, 4.0, 3.5]}}]}, "run_times": ["placing of the adsorbate's starts, by geometry alone: 3 s on 4 vCPUs (AMD EPYC).", "relaxations with a learned potential, and not DFT, 2 runs (84 atoms): 1 to 11 s each on one shared H100.", "anneals by molecular dynamics, and relaxations with a learned potential, and not DFT, 4 runs (82 to 84 atoms): 9 to 79 s each on one shared H100.", "search for poses with the learned potential PET-MAD-S 1.6.0 and D3 (84 atoms): 831 s on 16 vCPUs (AMD EPYC).", "r²SCAN+rVV10 relaxation, with the learned potential PET-MAD choosing the steps, 14 runs (80 to 84 atoms): 36 to 157 s each on 16 vCPUs (AMD EPYC, Intel Xeon).", "r²SCAN+rVV10 single point, with a search for lower electronic states, 19 runs (80 to 84 atoms): 70 to 537 s each on 16 vCPUs (AMD EPYC, Intel Xeon).", "r²SCAN+rVV10 relaxation of a molecule in the DFT code, with the learned potential PET-MAD choosing the steps, 3 runs (2 to 4 atoms): 19 to 185 s each on 8 vCPUs (Intel Xeon).", "r²SCAN+rVV10 single point of a molecule in the DFT code, with a search for lower electronic states, 3 runs (2 to 4 atoms): 28 to 82 s each on 8 vCPUs (Intel Xeon).", "search for the step's paths with the learned potential PET-MAD and D3(BJ), 3 runs (84 atoms): 1,602 to 2,988 s each on 16 vCPUs (AMD EPYC, Intel Xeon).", "first guesses at the step's saddles with the learned potential PET-MAD and D3(BJ), 3 runs (84 atoms): 219 to 304 s each on 16 vCPUs (AMD EPYC).", "searches for saddles and their ends with a learned potential, and not DFT, 9 runs (84 atoms): 34 to 209 s each on one shared H100.", "turning groups about their bonds, with no energies, 3 runs: 2 s each on 4 vCPUs (AMD EPYC).", "checks of the proposed structures with the learned potential PET-MAD and D3(BJ), 3 runs (84 atoms): 59 to 84 s each on 8 vCPUs (AMD EPYC).", "r²SCAN+rVV10 search for saddles and their ends in the DFT code, with the learned potential PET-MAD choosing the steps, 3 runs (84 atoms): 1,151 to 5,198 s each on 32 vCPUs (AMD EPYC, Intel Xeon).", "rev-vdW-DF2 single point of a molecule in the DFT code, with a search for lower electronic states, 3 runs (2 to 4 atoms): 13 to 46 s each on 8 vCPUs (Intel Xeon).", "optB88-vdW single point of a molecule in the DFT code, with a search for lower electronic states, 3 runs (2 to 4 atoms): 13 to 43 s each on 8 vCPUs (Intel Xeon).", "HSE06-D3(BJ) single point of a molecule in the DFT code, with a search for lower electronic states, 3 runs (2 to 4 atoms): 12 to 48 s each on 8 vCPUs (Intel Xeon).", "ωB97M-V single point of a molecule in the DFT code, with a search for lower electronic states, 3 runs (2 to 4 atoms): 46 to 79 s each on 8 vCPUs (Intel Xeon).", "rev-vdW-DF2 single point, with a search for lower electronic states, 2 runs (80 to 84 atoms): 60 to 210 s each on 16 vCPUs (AMD EPYC, Intel Xeon).", "optB88-vdW single point, with a search for lower electronic states, 2 runs (80 to 84 atoms): 61 to 71 s each on 16 vCPUs (AMD EPYC).", "HSE06-D3(BJ) single point, with a search for lower electronic states, 2 runs (80 to 84 atoms): 324 to 526 s each on 16 vCPUs (AMD EPYC).", "ωB97M-V single point, with a search for lower electronic states, 2 runs (80 to 84 atoms): 1,348 to 4,517 s each on 16 vCPUs (AMD EPYC, Intel Xeon).", "rev-vdW-DF2 single points on 4 structures in the DFT code, with a search for lower electronic states, 3 runs (84 atoms): 202 to 235 s each on 16 vCPUs (AMD EPYC).", "optB88-vdW single points on 4 structures in the DFT code, with a search for lower electronic states, 3 runs (84 atoms): 241 to 386 s each on 16 vCPUs (AMD EPYC, Intel Xeon).", "HSE06-D3(BJ) single points on 4 structures in the DFT code, with a search for lower electronic states, 3 runs (84 atoms): 1,665 to 1,680 s each on 16 vCPUs (AMD EPYC).", "ωB97M-V single points on 4 structures in the DFT code, with a search for lower electronic states, 3 runs (84 atoms): 10,797 to 20,767 s each on 16 vCPUs (Intel Xeon).", "r²SCAN+rVV10 force constants by finite differences in the DFT code, 8 runs (80 to 84 atoms): 139 to 1,785 s each on 16 vCPUs (AMD EPYC, Intel Xeon).", "r²SCAN+rVV10 force constants by finite differences in the DFT code (4 atoms): 244 s on 8 vCPUs (Intel Xeon)."]}